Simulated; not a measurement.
{"formula": "CrPaO5", "space_group": "C2", "property": "magnetic ground state among collinear orders", "method": {"name": "r²SCAN", "program": "dft", "known_error": "On insulators without a U in our tests, it told rightly whether a magnet has a net moment or is an antiferromagnet in 124 of 135, missed measured ordered moments by 0.4 μB on average, and gave an order to 9 of 22 that really have none. Its competing phases and elements may have used any of our builds. Put on one zero, their energies agreed within 0.13 meV per atom in nine of ten, but about one magnetic run in fifty ended in another state."}, "notes": ["The moments are spins alone, and a site's is that within a sphere whose radius is about 0.4 of its atom's shortest bond.", "A label such as O5 counts that element's sites, in the structure's order.", "The values with spin–orbit coupling rest on a further run, with no atom moved and the spins started along c. All the others leave it out.", "Few compounds of Pa have been made, so a missing competing phase is likelier than usual."], "caution": "Some of these results are doubtful; see the notes after them.", "values": {"magnetic_order": "antiferromagnetic", "kind_of_order_is_decided_in_this_method": false, "net_moment_μB_per_formula_unit": 0.0, "site_moments_μB": {"Cr": [0.89, -0.89], "O5": [0.09, -0.09], "O6": [0.08, -0.08]}, "with_spin_orbit": {"sizes_of_spin_moments_μB": {"Cr": 0.89}}, "without_it_on_the_same_k_points": {"sizes_of_spin_moments_μB": {"Cr": 0.89}}, "list_of_orders": [{"order": "parallel spins", "energy_meV_per_magnetic_atom": 0}, {"order": "the ground state's order (spins opposed in half of the Cr–Cr pairs at 3.64 Å, 1/4 at 5.34 Å and none at 6.30 Å)", "energy_meV_per_magnetic_atom": 0.9}, {"order": "spins opposed in half of the Cr–Cr pairs at 3.64 Å, half at 5.34 Å and half at 6.30 Å", "energy_meV_per_magnetic_atom": 3.3}, {"order": "spins opposed in half of the Cr–Cr pairs at 3.64 Å, half at 5.34 Å and all at 6.30 Å", "energy_meV_per_magnetic_atom": 4.0}, {"order": "spins opposed in all of the Cr–Cr pairs at 3.64 Å, half at 5.34 Å and none at 6.30 Å", "energy_meV_per_magnetic_atom": 4.2}]}, "structure": {"cell": {"a": 8.561, "b": 6.339, "c": 7.282, "beta": 115.15}, "sites": [["Cr", "4c", 0.0002, 0, 0.2517], ["Pa", "2a", 0, 0.5598, 0], ["Pa", "2b", 0, 0.4534, 0.5], ["O", "2a", 0, 0.9163, 0], ["O", "2b", 0, 0.0908, 0.5], ["O", "4c", 0.0105, 0.7195, 0.7097], ["O", "4c", 0.0181, 0.3258, 0.221], ["O", "4c", 0.2187, 0.0527, 0.8719], ["O", "4c", 0.2258, 0.0093, 0.3599]], "relaxed_in": "r²SCAN", "starting_structure": "a calculated one from the Alexandria database"}, "ground_state": {"method": "r²SCAN", "program": "dft", "energy_above_hull_meV_per_atom": 146}, "notes_on_the_results": {"notes": ["The lowest orders lie so close that the rougher and the final runs rank them differently, so the kind of order isn't decided.", "By their coarse meshes of k-points, the list's energies can be several meV off.", "The crystal's relaxation began in space group C2/c with 14 atoms in the primitive cell, and didn't keep that symmetry.", "Spins are parallel out to 3.62 Å, and opposed in all of the Cr–Cr pairs at 3.66 Å. The spins form (001) layers 3.3 Å apart, two up and two down. The pairs that O bridges at over 140° are Cr–O–Cr at 3.62 Å (145°), all parallel; and Cr–O–Cr at 3.66 Å (148°), all opposed.", "This is the lowest state found from 16 collinear starts. The list's distances and energies, per Cr, are from rougher runs with fewer k-points, on the structure to which parallel spins first relaxed. With the two compared states relaxed and with the full k-points, this state lies 1.5 meV per Cr below parallel spins. The list leaves out further states, from +4.4 up.", "Parallel spins gain 9.8 meV per Cr by a distortion that changes the crystal's symmetry, to which an opposed order led, and the comparison allows for that.", "Without a U, the gap in r²SCAN of a compound with moments on an open d shell can be several times too narrow."]}}